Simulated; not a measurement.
{"formula": "C6H4Br2", "space_group": "P2_1/c", "property": "lattice thermal conductivity", "of": {"temperature_K": 300}, "method": {"name": "the phonons' Boltzmann equation with three-phonon, four-phonon and isotope scattering, and wave-like tunnelling between branches, on forces from r²SCAN+rVV10", "program": "The DFT code, phono3py 4.13 and FourPhonon 1.3, with our own scripts for the force constants", "known_error": "In our tests near 300 K, some in PBEsol, crystals that were too anharmonic for this method or had imaginary modes came out at 0.3 to 4 times the measured value."}, "notes": ["Wavevectors q are in the reciprocal axes of the conventional cell.", "The remaining notes are on the crystal's structure and ground state.", "In a crystal of molecules, the gap in r²SCAN+rVV10 was typically 35 to 45% narrower than by G₀W₀ in our tests."], "caution": "Some of these results are doubtful; see the notes after them.", "structure": {"cell": {"a": 3.932, "b": 5.664, "c": 14.445, "beta": 98.88}, "sites": [["C", "4e", 0.0022, 0.0695, 0.0929], ["C", "4e", 0.1514, 0.6415, 0.5717], ["C", "4e", 0.1512, 0.7131, 0.4798], ["H", "4e", 0.003, 0.1232, 0.1649], ["H", "4e", 0.2689, 0.622, 0.9638], ["Br", "4e", 0.3626, 0.6616, 0.1708]], "relaxed_in": "r²SCAN+rVV10", "starting_structure": "a measured one from the Crystallography Open Database"}, "values": {"conductivity_W_per_m_K": null}, "ground_state": {"method": "r²SCAN+rVV10", "program": "dft", "energy_above_hull_meV_per_atom": 175, "magnetic_order": "none"}, "notes_on_the_results": {"notes": ["The conductivity isn't settled, since the calculation gives its phonons a mean width of 12.6% of their frequencies, which is too wide for the method, whose limit is 8%. That width may be the method's error, since the crystal has stiff bonds, with phonons up to 3191 cm⁻¹, and where such bonds swing, as in a molecular ion, this method can overstate four-phonon scattering. Without four-phonon scattering, whose calculated rates are unsure once they are so high, the mean width would be 2.0%. The fitted force constants give no imaginary phonon.", "Much of the heat would pass by tunnelling between modes, which this method overestimates in a crystal of weakly bound layers, chains or molecules. The solution itself came to 1.03 W/(m K), as a mean over directions. That and the figures below may be far off, and count as no values. In our tests, crystals that were too anharmonic mostly came out at 0.4 to 0.9 times their measured conductivities, but CuI at 4 times. The force constants were fitted to the forces in 70 randomly displaced supercells, with Born charges found by perturbation theory with r²SCAN.", "By direction, the solution came to 0.61 W/(m K) along a, 1.19 along b and 1.32 along c, and its principal values are 0.57, 1.19 and 1.32. The lowest lies 3° from the normal to b and c. The lowest isn't settled, since much of it is tunnelling between modes, which this method overestimates across weakly bound layers or chains. The middle principal value, 1.19, may be too high, since 81% of it is tunnelling between modes, which this method overestimates across weakly bound chains or molecules.", "The heat capacity is 1.39 MJ/(m³ K). In displacements as large as classical thermal motion's, the cubic forces are 13% of the harmonic ones. The strongest bonds set that figure, which says little of a loosely held atom. Over all the modes, most of which carry little heat, the phonons' widths are on average 12.6% of their frequencies, and would be 2.0% without four-phonon scattering. Four-phonon collisions make 42% of the scattering of those that carry the heat.", "Half of the heat is carried by phonons below 31 cm⁻¹, and nine tenths below 64, in a spectrum that reaches 3191 and whose widest gap runs from 1601 to 3178. Half is carried by free paths of over 4.1 nm, in modes that hold 1.7% of the heat capacity. Half is carried by phonons that are faster than 1.2 km/s, and half by those that live longer than 3.2 ps. These medians follow whichever modes still carry the heat, so more scattering can raise them.", "By frequency, in steps of 20 cm⁻¹ from zero, the shares of the heat are 24, 43, 21, 6, 0 and 1%, with 5% above 120. By branch, counted from the lowest at each wavevector, the first 6 carry 19, 16, 16, 12, 12 and 3%, and the other 66 together 21%.", "These are the 8 modes with the largest shares of the heat on this mesh of 231 wavevectors, each with its number of equivalent wavevectors, its frequency, speed and lifetime, and their joint share: branch 3 at q = (1/11, 0, 0), ×2, 20 cm⁻¹, 2.5 km/s, 11 ps, 5.7%; branch 4 at q = (0, 0, 1/3), ×2, 24 cm⁻¹, 2.5 km/s, 7.2 ps, 4.0%; branch 5 at q = (0, 1/7, 1/3), ×4, 34 cm⁻¹, 2.2 km/s, 4.1 ps, 3.0%; branch 3 at q = (1/11, 1/7, 0), ×4, 29 cm⁻¹, 1.9 km/s, 4.7 ps, 2.6%; branch 1 at q = (1/11, 0, 0), ×2, 9 cm⁻¹, 1.2 km/s, 18 ps, 2.3%; branch 2 at q = (1/11, 0, −1/3), ×2, 17 cm⁻¹, 1.5 km/s, 8.8 ps, 1.8%; branch 3 at q = (0, 1/7, 0), ×2, 22 cm⁻¹, 2.4 km/s, 3.2 ps, 1.7%; branch 5 at q = (2/11, 1/7, 0), ×4, 43 cm⁻¹, 1.6 km/s, 5.2 ps, 1.6%. The modes nearest Γ also stand for the longer waves that the mesh misses, so their shares, and those of the lowest frequencies, depend on the mesh. The four-phonon rates are sampled at random, so the lifetime and share of a mode that is scattered mostly that way can be far off.", "It would be 31% higher without four-phonon scattering, 1% higher with one isotope of each element, and 1% lower by relaxation times, which treat every collision as resisting the flow. Tunnelling between modes gives 76% of it, or 0.78 W/(m K), which is left out of the shares of the heat above. Our own correction for the longest sound waves, which phono3py's mesh samples poorly, gives 4% of the conductivity. In grains of 100 nm, whose walls scatter every phonon, it is 1.01 W/(m K), or 98% as much. That includes 0.78 W/(m K) of tunnelling, which was calculated again with the walls' scattering added to the modes' widths. Of the heat in those grains, tunnelling aside, half is carried below 33 cm⁻¹ and nine tenths below 65, and the lowest three branches carry 50%. Tunnelling isn't calculated again for the mean values without four-phonon scattering and with one isotope of each element, but is held at 0.78 W/(m K).", "By the fitted force constants, the lowest optical mode at Γ is 26 cm⁻¹, moving the atoms mostly along a, with 88% of its kinetic energy on Br and 10% on C; and the lowest mode of the waves that double the cell, at q = (0, 0, 1/2), is 12 cm⁻¹, moving the atoms mostly along a, with 73% of its kinetic energy on Br and 25% on C. Under 40 cm⁻¹ the fit can be off by tens of cm⁻¹, and can hide a weak instability. A mode can be low because its atoms are heavy, so these shares needn't show which atom is held most loosely.", "At 300 K its phonons are strongly damped. Heat then also shifts their frequencies, which is left out, and can change the value by a third or more. The widths and the four-phonon share may be too high, and the conductivity too low, since the crystal has stiff bonds, with phonons up to 3191 cm⁻¹, and where such bonds swing, as in a molecular ion, this method can overstate four-phonon scattering. Hydrogen's zero-point motion is large, and its effect on the force constants is left out. In our test, r²SCAN gave LiH 1.5 times its measured conductivity, and NaH 3 times a pressed pellet's.", "In its harmonic spectrum, by frozen waves, a mode at Γ or on the zone's boundary is too soft, beside the calculation's noise, to be sure of its frequency or that it's real."]}, "run_times": {"this_property": ["Drawing of randomly displaced supercells: 3 s on 4 vCPUs (Intel Xeon).", "r²SCAN+rVV10 single point, 74 runs: from 4 s (96 atoms, 2 k-points) to 20 s (120 atoms, 4 k-points) on 16 vCPUs, summing to 12 min.", "r²SCAN DFPT permittivity and Born charges with their ground state (24 atoms, 30 k-points, further k-points of its own for the field's response): 22 s on 16 vCPUs (Intel Xeon).", "phono3py and FourPhonon, phonon Boltzmann transport with three-phonon scattering and randomly sampled four-phonon processes, after a fit of force constants to given forces (24 atoms, 231 three-phonon q-points): 5.8 min on 16 vCPUs (AMD EPYC).", "Together these used 4.9 vCPU-hours."]}}